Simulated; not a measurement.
{"formula": "Sc2IrAgC", "space_group": "P4/mmm", "property": "orbital make-up of the electronic states", "method": {"name": "r²SCAN, with Löwdin's projections of the states", "program": "our DFT code", "known_error": "In our tests on 61 crystals, our DFT code and VASP agreed within 0.05 eV on a centre and 1 point on a share nine times in ten, but another choice of orbitals often changes a share by 10 to 60% of itself, and typically moves a centre by 0.1 eV, or by 0.3 for an early metal's d and 0.7 for a metal's p."}, "notes": ["Our DFT code projects the states on free atoms' orbitals, made orthogonal by Löwdin's method, and our own script averages over energy, so counts and shares are approximate.", "A shell's centre is the mean energy of the middle 80% of its filled states, over all its element's atoms, and its marks are the means around their 10% and 90% points. Its count includes its share of the bonds, so a formally empty shell has one too.", "Energies are from the Fermi level, and states are counted down to −12 eV, or −17 for Sc 3d and C 2p. A shell may have gaps between its marks, so its centre is a mean and needn't be a level. Weight in a distant band can pull a mark far out, and the centre too.", "Densities of states are of both spins, and are converged to about 5%, except beside narrow peaks and in dips. Those at the Fermi level are averaged over about 0.1 eV, so beside a steep edge they take in its tail.", "The rest of the states lies in shells that aren't named, such as most elements' outer s, or in no orbital, as between the atoms. Most metals' empty p shells aren't projected on, so their neighbours' counts and shares take in part of that weight.", "The d shell of Sc is wide enough to take in part of the neighbours' states, so its weight in the filled states and at the Fermi level can be too high.", "These states are calculated without spin–orbit coupling, which would split Ir 5d."], "values": {"filled_shells": {"Sc 3d": {"electrons_per_atom": 1.8, "centre_eV": -2.63, "lower_mark_eV": -6.5, "upper_mark_eV": -0.6}, "Ir 5d": {"electrons_per_atom": 7.6, "centre_eV": -3.61, "lower_mark_eV": -6.1, "upper_mark_eV": -1.7}, "Ag 4d": {"electrons_per_atom": 9.8, "centre_eV": -5.18, "lower_mark_eV": -5.6, "upper_mark_eV": -4.3}, "C 2p": {"electrons_per_atom": 3.4, "centre_eV": -4.63, "lower_mark_eV": -7.1, "upper_mark_eV": -1.7}}, "states_at_the_fermi_level_per_eV_per_atom": 0.2, "mean_states_per_eV_per_atom_in_ranges_from_the_fermi_level": {"−1.5 to 0 eV": 0.41, "−0.3 to 0 eV": 0.22, "0 to 0.3 eV": 0.36, "0 to 1.5 eV": 0.77}, "shares_at_the_fermi_level_percent": {"Sc 3d": 55, "Ir 5d": 16, "C 2p": 4, "Ag 4d": 3, "the rest": 22}, "states_at_the_fermi_level_per_eV_per_atom_of_its_element": {"Sc 3d": 0.28, "Ir 5d": 0.16, "Ag 4d": 0.026, "C 2p": 0.043}}, "structure": {"cell": {"a": 4.614, "c": 3.842}, "sites": [["Sc", "2e", 0, 0.5, 0.5], ["Ir", "1a", 0, 0, 0], ["Ag", "1c", 0.5, 0.5, 0], ["C", "1b", 0, 0, 0.5]], "relaxed_in": "r²SCAN", "starting_structure": "a calculated one from the Alexandria database"}, "ground_state": {"method": "r²SCAN", "program": "our DFT code", "energy_above_hull_meV_per_atom": 90, "magnetic_order": "none"}, "notes_on_the_results": {"notes": ["Within 1.5 eV of the Fermi level the density of states, per eV and atom and averaged over about 0.1 eV, is highest (1.20) at the upper end of that range. Within 1.5 eV of the Fermi level it is lowest (0.19) at −0.10 eV."]}, "run_times": {"this_property": ["Our DFT code, r²SCAN single point with density of states (5 atoms, 576 k-points, 3,332-point k-mesh for the density of states): 21 s on 4 vCPUs (AMD EPYC)."]}}